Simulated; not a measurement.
{"formula": "Ga4SnTe7", "space_group": "Pmn2_1", "property": "Mössbauer parameters", "of": {"nucleus": "119Sn"}, "method": {"name": "r²SCAN+rVV10", "program": "dft", "known_error": "In our tests its isomer shifts missed 27 measured ones by 0.12 mm/s on average, and its splittings were typically a quarter off, and too large for tin(II)."}, "notes": ["The parameters are for atoms at rest. Velocities are for the γ ray of 23.87 keV. The splitting has the sign of eQVzz, for the excited level's tabulated quadrupole moment Q of −132 mb (Stone, IAEA, INDC(NDS)-0833, 2021).", "The isomer shift is against CaSnO₃ or SnO₂, from the density at the nucleus by a straight line that is fitted to the measured shifts of 27 sites. How well it ranks similar crystals hasn't been tested.", "Spin–orbit coupling is left out, which can move the gradients at and beside Sn and Te. In our tests it moved some heavy elements' by next to nothing, and Bi's in Bi₂Se₃ by over half.", "Where the asymmetry is near 1, the signs and Vzz's axis say little.", "The remaining notes are on the crystal's structure and ground state.", "Without spin–orbit coupling, a narrow gap in r²SCAN+rVV10 of a compound of Sb, Te, Hg or Tl can be too wide as well as too narrow."], "caution": "The crystal's structure or ground state is in some doubt; see the notes after the results.", "values": {"sites": {"Sn": {"isomer_shift_mm_per_s": 3.31, "quadrupole_splitting_mm_per_s": 1.08, "Vzz_1e21_V_per_m2": -11.7, "asymmetry": 0.86, "Vzz_axis": "along b"}}}, "structure": {"cell": {"a": 16.445, "b": 7.137, "c": 6.787}, "sites": [["Ga", "4b", 0.1252, 0.1621, 0], ["Ga", "4b", 0.2477, 0.6776, 0.0055], ["Sn", "2a", 0, 0.4601, 0.5437], ["Te", "2a", 0, 0.3727, 0.1033], ["Te", "4b", 0.1164, 0.8264, 0.135], ["Te", "4b", 0.1167, 0.1521, 0.6086], ["Te", "4b", 0.2364, 0.6772, 0.6134]], "relaxed_in": "r²SCAN+rVV10", "starting_structure": "a calculated one from the Alexandria database"}, "ground_state": {"method": "r²SCAN+rVV10", "program": "dft", "energy_above_hull_meV_per_atom": 33, "magnetic_order": "none"}, "notes_on_the_results": {"notes": ["By Löwdin's projections, Sn's valence shell holds 1.88 s and 1.91 p electrons, of which the p orbital along the axis of Vzz holds 0.74 electrons, and the two across it 0.58 each on average. These counts move charge from anions to cations, so they compare only between sites with like neighbours, and to about 0.03 electron. In our tests an imbalance of under 0.2 electron followed the gradient poorly. In a few test crystals an s electron was worth about +3.6 mm/s of shift, and a p electron −0.4.", "The remaining notes are on the crystal's structure and ground state.", "Another structure of this formula, one built by analogy with a form of Ga₄SnSe₇, in space group Pc, lies 19 meV per atom below the crystal."]}, "run_times": {"this_property": ["r²SCAN+rVV10 single point with electric field gradients (24 atoms, 60 k-points): 75 s on 16 vCPUs (Intel Xeon).", "r²SCAN+rVV10 single point (24 atoms, 60 k-points): 87 s on 16 vCPUs (Intel Xeon).", "Together these used 43 vCPU-minutes."]}}